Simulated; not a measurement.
{"formula": "Cs2KSnF8", "space_group": "P2/m", "property": "electric field gradients and quadrupole couplings", "method": {"name": "r²SCAN", "program": "dft", "known_error": "In our tests on 74 crystals, none a known magnet or with a U, 83 quadrupole couplings lay typically 10% from the measured ones, but small ones can be far off, and in four salts with nearly degenerate d orbitals Fe's Mössbauer splittings were mostly 1.6 to 3 times too large."}, "notes": ["The gradients are for atoms at rest. Vzz is the tensor's principal value of largest size. A coupling is the size of eQVzz/h, for the isotope's tabulated quadrupole moment Q (Stone, IAEA, INDC(NDS)-0833, 2021). A site's number counts its element's sites in the structure's order.", "Spin–orbit coupling is left out, which can move the gradients at and beside Sn. In our tests it moved some heavy elements' by next to nothing, and Bi's in Bi₂Se₃ by over half.", "The gradients are those of the magnetic state, whose order, uneven filling of the orbitals or slight distortion can give a site a gradient or an asymmetry that the structure's symmetry forbids. Where it makes a site's atoms differ, the largest is given. An NQR line leaves out the hyperfine field of that order, which would split it.", "The remaining notes are on the crystal's structure and ground state.", "Where the moments lie on non-metals, the gap in r²SCAN can be far narrower than a hybrid functional's.", "r²SCAN can choose the wrong magnetic order, or give one to a crystal that really has none."], "caution": "Some of these results are doubtful; see the notes after them.", "values": {"sites": {"Cs": {"Vzz_1e21_V_per_m2": -13.2, "asymmetry": 0.23, "isotope": "133Cs", "quadrupole_coupling_size_MHz": 1.09, "highest_NQR_line_MHz": 0.233}, "K": {"Vzz_1e21_V_per_m2": 3.11, "asymmetry": 0.86, "Vzz_axis": "at 67° to its shortest bond (to F)", "isotope": "39K", "quadrupole_coupling_size_MHz": 4.53, "highest_NQR_line_MHz": 2.53}, "Sn": {"Vzz_1e21_V_per_m2": 6.24, "asymmetry": 0.64}, "F1": {"Vzz_1e21_V_per_m2": 25.7, "asymmetry": 0.1}, "F2": {"Vzz_1e21_V_per_m2": 11.8, "asymmetry": 0.07}, "F3": {"Vzz_1e21_V_per_m2": 10.8, "asymmetry": 0.09}}}, "structure": {"cell": {"a": 5.127, "b": 8.109, "c": 6.147, "beta": 96.09}, "sites": [["Cs", "2i", 0, 0.2595, 0], ["K", "1g", 0.5, 0, 0.5], ["Sn", "1h", 0.5, 0.5, 0.5], ["F", "2m", -0.009, 0, 0.3403], ["F", "2n", 0.1505, 0.5, 0.3354], ["F", "4o", 0.4154, 0.3198, 0.7016]], "relaxed_in": "r²SCAN", "starting_structure": "a calculated one from the Alexandria database"}, "ground_state": {"method": "r²SCAN", "program": "dft", "energy_above_hull_meV_per_atom": 74, "magnetic_order": "ferromagnetic", "kind_of_order_is_decided_in_this_method": false}, "notes_on_the_results": {"notes": ["Where the asymmetry is near 1, Vzz's sign and axis say little.", "The remaining notes are on the crystal's structure and ground state.", "The magnetic order is undecided, since the lowest states are too close to rank with confidence.", "The gap depends on the order: in r²SCAN and on the same k-points, another state, with opposed spins and no net moment, has a gap that is 0.06 eV wider."]}, "run_times": {"this_property": ["r²SCAN single point with electric field gradients (12 atoms, 180 k-points, spin-polarised): 34 s on 16 vCPUs (Intel Xeon)."]}}